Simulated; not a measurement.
{"formula": "Sr3MgPtO6", "space_group": "R-3c", "property": "dielectric response", "method": {"name": "r²SCAN perturbation theory, at 0 K", "program": "dft", "known_error": "In our tests against measurements, in r²SCAN, electronic permittivities under 5, in transition metals' compounds, were typically 10% off (4 crystals), and static ones under 20 were 4% off (85, mostly measured at room temperature)."}, "notes": ["The indices and the reflectance, at normal incidence, hold well below the gap and above the vibrations, and the polarisability is by Clausius and Mossotti's relation. A single permittivity is a mean over directions, and the single index and the reflectance follow from the mean electronic permittivity. The principal indices are listed lowest first, and the birefringence is their spread.", "Tensors have x along a and y in the plane of a and b, and a Born tensor is that of the atom at its site's listed position, with a row for each direction of the field.", "The listed frequencies are harmonic, at Γ and transverse, with each degenerate set given once. Stability away from Γ wasn't calculated.", "The values leave out spin–orbit coupling.", "The remaining notes are on the crystal's structure and ground state.", "In our tests on compounds of Rh, Ir, Pd, Pt or Au with oxygen or a halogen, the gap in r²SCAN was typically 30 to 50% narrower than HSE06's, which may itself be too wide."], "caution": "Some of these results are doubtful; see the notes after them.", "structure": {"cell": {"a": 9.637, "c": 11.114}, "sites": [["Sr", "18e", 0.3655, 0, 0.25], ["Mg", "6a", 0, 0, 0.25], ["Pt", "6b", 0, 0, 0], ["O", "36f", 0.0211, 0.1724, 0.3841]], "relaxed_in": "r²SCAN", "starting_structure": "a measured one from the Crystallography Open Database"}, "values": {"static_permittivity": 11.7, "electronic_permittivity": 4.13, "ionic_permittivity": 7.57, "refractive_index": 2.03, "principal_refractive_indices": [2.014, 2.014, 2.071], "birefringence": 0.057, "reflectance_below_the_gap": 0.116, "electronic_polarisability_Å3_per_formula_unit": 18.2, "static_permittivity_tensor": [[11.6, 0, 0], [0, 11.6, 0], [0, 0, 11.9]], "electronic_permittivity_tensor": [[4.06, 0, 0], [0, 4.06, 0], [0, 0, 4.29]], "born_charges_e": [{"site": "Sr", "mean": 2.63, "tensor": [[2.7, 0, 0], [0, 2.88, 0.33], [0, 0.31, 2.3]]}, {"site": "Mg", "mean": 1.9, "tensor": [[1.34, 0, 0], [0, 1.34, 0], [0, 0, 3.02]]}, {"site": "Pt", "mean": 2.05, "tensor": [[1.83, -0.02, 0], [0.02, 1.83, 0], [0, 0, 2.5]]}, {"site": "O", "mean": -1.97, "tensor": [[-1.64, 0.42, -0.26], [0.34, -2.21, 0.61], [-0.37, 0.74, -2.07]]}], "infrared_active_frequencies_cm-1": [122, 123, 127, 135, 160, 185, 263, 273, 312, 338, 352, 379, 389, 390, 534, 537, 579], "permittivity_that_each_adds": [0.01, 0.51, 0.0, 0.67, 2.67, 0.76, 0.07, 0.0, 0.11, 0.44, 0.54, 0.11, 0.21, 0.38, 0.44, 0.09, 0.57], "other_optical_frequencies_cm-1": [118, 122, 124, 147, 162, 175, 175, 190, 209, 213, 219, 227, 297, 300, 305, 338, 382, 385, 416, 462, 574, 604, 622, 634, 641], "highest_polar_longitudinal_frequency_cm-1": 658}, "ground_state": {"method": "r²SCAN", "program": "dft", "energy_above_hull_meV_per_atom": 0, "magnetic_order": "none"}, "notes_on_the_results": {"notes": ["The k-mesh may be coarse for the vibrations. It wasn't refined further, since a small error in their forces would change the static permittivity by under 4%.", "Of the 7.57 that the ions add to the mean permittivity, 2.67 comes from the vibration at 160 cm⁻¹ (kinetic energy 53% Sr and 38% Pt), 0.76 from that at 185 cm⁻¹ (85% Sr) and 0.67 from that at 135 cm⁻¹ (76% Sr and 16% Pt). The lowest vibration that adds 0.1 or more is at 123 cm⁻¹ (76% Sr and 18% Pt), and adds 0.51. The polar vibrations' mean frequency, weighted by what each adds and taken over inverse squares, is 188 cm⁻¹.", "The lowest optical vibration's kinetic energy is 99% Sr, and the highest one's 100% O.", "The structure's symmetry forbids piezoelectricity."]}, "run_times": {"this_property": ["r²SCAN DFPT Γ-point phonons, permittivity and Born charges with their ground state (22 atoms, 32 k-points, 32-point k-mesh for the density and further k-points of its own for the field's response): 38 s on 16 vCPUs (AMD EPYC)."]}}